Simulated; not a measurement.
{"formula": "Nb5Al2Sb", "space_group": "I4/mcm", "property": "optical response and colour of a metal", "method": {"name": "r²SCAN", "program": "dft", "known_error": "In our tests on 21 metals, its reflectance near 633 nm missed the measured one by 4 percentage points in the median, but by 19 to 28 in copper, TiN and AuAl₂, and in an earlier test by 38 in VN."}, "notes": ["The spectrum is that of independent particles, without local fields or spin–orbit coupling. The free electrons' damping isn't calculated, but taken as 0.1 eV. The transitions between bands are smeared by 0.1 eV, and their lifetimes, which would smooth peaks and dips, are left out.", "A reflectance is a flat surface's at normal incidence, and the colour is that of its mirror reflection in daylight. They and ε are means over polarisations. The film is free-standing and has that mean ε, and the sunlight is AM1.5G. The sphere is far smaller than the wavelength, and a value for a range is a mean over photon energy.", "The lowest plasmon is taken as the first energy at which ε₁ rises through zero with an ε₂ under 2, or under 5 if that zero is sharp. The strongest peak of energy loss can lie far higher. Over 8 eV ε₁ often grazes zero, so the plasmon can be many eV wide, and another zero could have counted. Its energy hasn't been tested against measurement."], "structure": {"cell": {"a": 6.837, "c": 12.245}, "sites": [["Nb", "4c", 0, 0, 0], ["Nb", "16l", 0.1633, 0.6633, 0.1487], ["Al", "8h", 0.3685, 0.8685, 0], ["Sb", "4a", 0, 0, 0.25]], "relaxed_in": "r²SCAN", "starting_structure": "a guess, made by putting other elements into another crystal's structure, and relaxing or resizing it with learned potentials"}, "values": {"unscreened_plasma_energy_of_free_electrons_eV": 2.57, "polarisation_of_plasmon_and_onset": "none, as they are those of the mean ε", "lowest_plasmon_eV": 19.02, "interband_onset_eV": null, "reflectance_percent": {"450 nm": 51, "550 nm": 51, "633 nm": 52, "650 nm": 52}, "permittivity_at_633_nm": {"ε1": 4.2, "ε2": 21}, "interband_ε2": {"0.5 eV": 73, "0.75 eV": 52, "1 eV": 39, "1.25 eV": 29, "1.5 eV": 24, "2 eV": 21, "3 eV": 16, "5 eV": 9.4}, "colour_CIELAB": {"L*": 77, "a*": 1, "b*": 0, "C*": 1}, "sunlight_absorbed_by_an_opaque_piece_percent": 44, "daylight_through_a_10_nm_film_percent": 22, "width_of_hyperbolic_range_eV": 0.0, "absorption_of_a_small_sphere_in_water_um2_per_um3": {"400 to 700 nm": 13, "700 to 1350 nm": 5.0}, "mean_interband_ε2_from_800_to_2500_nm": 41}, "ground_state": {"method": "r²SCAN", "program": "dft", "energy_above_hull_meV_per_atom": 26, "magnetic_order": "none"}, "notes_on_the_results": {"notes": ["The mean ε₁ first rises through zero at 0.40 eV, but with an ε₂ of 93 that is too damped to count as a plasmon. The lowest zero that is sharp, or has little loss, is the plasmon at 19.02 eV.", "The mean ε₂ of the transitions between bands is already over 1 at 0.3 eV, the lowest energy that is looked at, so no onset is given. A clear window, in which it stays under 1 just above the plasmon, is looked for only where the plasmon lies under 5 eV.", "At 633 nm, depending on the polarisation, it reflects 53% across c and 50% along c, a contrast of 3 points.", "The absorption of a small sphere of it in water has no strong, clear peak between 0.5 and 5 eV, but rises to 52 μm² per μm³ by 5 eV. The sphere's plasmon needs ε₁ near −3.5 and a small ε₂.", "From 0.54 eV to 1.55 eV, ε₁ is negative for one polarisation and positive for another, and that is the widest of several such stretches. But to count as hyperbolic it has to be larger in size than ε₂ in both, and no such range is 0.05 eV wide. Within that stretch it comes nearest at 1.34 eV, where ε is 4.5 + 27i across c and −4.2 + 26i along c."]}, "run_times": {"this_property": ["r²SCAN single point with independent-particle optics (16 atoms, 200 k-points, 100-point k-mesh for the optics, 221 bands, k·p interpolation between the k-points): 2.6 min on 4 vCPUs (AMD EPYC)."]}}